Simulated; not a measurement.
{"formula": "Y3CuGa12", "space_group": "P4/mmm", "property": "plasma frequency and Fermi velocity", "method": {"name": "r²SCAN", "program": "The DFT code and BoltzTraP2 26.3.1", "known_error": "In our tests on 28 metals, its plasma frequencies missed the measured ones by 13% in the median and were mostly too high, most of all in the magnets Fe and FeSn, at 1.7 and 2.6 times the measured."}, "notes": ["BoltzTraP2 interpolated the bands from 3168 irreducible k-points. The sums over the Fermi surface are at 300 K, without spin–orbit coupling. The plasma frequency is Drude's, unscreened. All electrons are taken to have one mean free path λ, which isn't calculated. Correlations that make electrons heavier are left out."], "values": {"plasma_frequency_eV": 5.28, "rms_fermi_velocity_1e5_m_per_s": 8.05, "resistivity_times_mean_free_path_1e-16_ohm_m2": 15.3, "lowest_plasma_frequency_eV": 3.78, "highest_plasma_frequency_eV": 5.88, "resistivity_times_mean_free_path_along_best_axis_1e-16_ohm_m2": 12.8, "resistivity_times_mean_free_path_along_worst_axis_1e-16_ohm_m2": 24.6}, "structure": {"cell": {"a": 4.166, "c": 16.873}, "sites": [["Y", "1a", 0, 0, 0], ["Y", "2g", 0, 0, 0.2634], ["Cu", "1b", 0, 0, 0.5], ["Ga", "1c", 0.5, 0.5, 0], ["Ga", "1d", 0.5, 0.5, 0.5], ["Ga", "2h", 0.5, 0.5, 0.2412], ["Ga", "4i", 0, 0.5, 0.1303], ["Ga", "4i", 0, 0.5, 0.3961]], "relaxed_in": "r²SCAN", "starting_structure": "a calculated one from the Alexandria database"}, "ground_state": {"method": "r²SCAN", "program": "dft", "energy_above_hull_meV_per_atom": 97, "magnetic_order": "none"}, "notes_on_the_results": {"notes": ["The plasma frequency is 5.88 eV in the ab plane and 3.78 along c, with a root mean square of 5.28. On their own k-mesh, these sums have 0.30 states per eV and atom at the Fermi level.", "The resistivity times λ is 12.8 × 10⁻¹⁶ Ω m² in the ab plane and 24.6 along c, with a harmonic mean of 15.3."]}, "run_times": {"this_property": ["r²SCAN single point with band energies, 13 runs (16 atoms, 196 k-points): from 13 s (bands at 40 k-points) to 79 s (bands at 1,056 k-points) on 16 vCPUs, summing to 10 min.", "BoltzTraP2, band interpolation and Boltzmann transport, 5 runs (16 atoms, 8 bands): from 4 s (40 irreducible k-points) to 16 s (1,224 irreducible k-points) on 4 vCPUs (AMD EPYC), summing to 41 s.", "BoltzTraP2, band interpolation and Boltzmann transport (16 atoms, 8 bands, 3,168 irreducible k-points): 49 s on 32 vCPUs (AMD EPYC).", "Together these used 3.3 vCPU-hours."]}}